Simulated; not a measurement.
{"formula": "YZnGa", "space_group": "P-6m2", "property": "optical response and colour of a metal", "method": {"name": "r²SCAN", "program": "dft", "known_error": "In our tests on 21 metals, its reflectance near 633 nm missed the measured one by 4 percentage points in the median, but by 19 to 28 in copper, TiN and AuAl₂, and in an earlier test by 38 in VN."}, "notes": ["The spectrum is that of independent particles, without local fields or spin–orbit coupling. The free electrons' damping isn't calculated, but taken as 0.1 eV. The transitions between bands are smeared by 0.1 eV, and their lifetimes, which would smooth peaks and dips, are left out.", "A reflectance is a flat surface's at normal incidence, and the colour is that of its mirror reflection in daylight. They and ε are means over polarisations. The film is free-standing and has that mean ε, and the sunlight is AM1.5G. The sphere is far smaller than the wavelength, and a value for a range is a mean over photon energy. The dip is the lowest clear local minimum from 390 to 750 nm, and its place is only rough.", "The lowest plasmon is taken as the first energy at which ε₁ rises through zero with an ε₂ under 2, or under 5 if that zero is sharp. The strongest peak of energy loss can lie far higher. Over 8 eV ε₁ often grazes zero, so the plasmon can be many eV wide, and another zero could have counted. Its energy hasn't been tested against measurement."], "caution": "The crystal's structure or ground state is in some doubt; see the notes after the results.", "values": {"unscreened_plasma_energy_of_free_electrons_eV": 5.2, "least_unscreened_plasma_energy_over_polarisations_eV": 4.74, "polarisation_of_plasmon_and_onset": "along c", "lowest_plasmon_eV": 14.03, "interband_onset_eV": null, "reflectance_percent": {"450 nm": 41, "550 nm": 41, "633 nm": 53, "650 nm": 56}, "permittivity_at_633_nm": {"ε1": -4.1, "ε2": 12}, "dip_in_reflectance": {"wavelength_nm": 500, "reflectance_percent": 39}, "interband_ε2": {"0.5 eV": 37, "0.75 eV": 16, "1 eV": 11, "1.25 eV": 15, "1.5 eV": 28, "2 eV": 11, "3 eV": 11, "5 eV": 10}, "plasmonic_quality_−ε1/ε2_at_633_nm": 0.34, "colour_CIELAB": {"L*": 72, "a*": 9, "b*": 4, "C*": 9}, "sunlight_absorbed_by_an_opaque_piece_percent": 45, "daylight_through_a_10_nm_film_percent": 40, "width_of_hyperbolic_range_eV": 0.0, "absorption_of_a_small_sphere_in_water_um2_per_um3": {"400 to 700 nm": 19, "700 to 1350 nm": 6.4}, "mean_interband_ε2_from_800_to_2500_nm": 19}, "structure": {"cell": {"a": 4.348, "c": 3.676}, "sites": [["Y", "1a", 0, 0, 0], ["Zn", "1d", "1/3", "2/3", 0.5], ["Ga", "1f", "2/3", "1/3", 0.5]], "relaxed_in": "r²SCAN", "starting_structure": "a calculated one from the Alexandria database"}, "ground_state": {"method": "r²SCAN", "program": "dft", "energy_above_hull_meV_per_atom": 39, "magnetic_order": "none"}, "notes_on_the_results": {"notes": ["The free electrons' plasma energy is 5.20 eV (4.7 across c and 6.0 along c). The plasmon is given for light polarised along c, where the crystal conducts best. That polarisation's ε₁ first rises through zero at 2.34 eV, but with an ε₂ of 11 that is too damped to count as a plasmon. The lowest zero that is sharp, or has little loss, is the plasmon at 14.03 eV.", "Up to 8 eV, the mean ε₂ of the transitions between bands has local peaks of 36 at 0.5 eV, 28 at 1.5 eV and 15 at 4.2 eV. For light polarised along c, the ε₂ of the transitions between bands is already over 1 at 0.3 eV, the lowest energy that is looked at, so no onset is given. A clear window, in which it stays under 1 just above the plasmon, is looked for only where the plasmon lies under 5 eV.", "At 633 nm, depending on the polarisation, it reflects 55% across c and 51% along c, a contrast of 3 points by the unrounded values.", "Between 0.5 and 5 eV, a small sphere of it in water absorbs with its most prominent peak at 2.20 eV, where its cross-section for each volume is 22 μm² per μm³ and ε is −0.59 + 9.1i for the polarisation that absorbs most. By 5 eV that cross-section has risen further, to 56. The sphere's plasmon needs ε₁ near −3.5 and a small ε₂.", "From 2.66 eV to 4.22 eV, ε₁ is negative for one polarisation and positive for another, and that is the widest of several such stretches. But to count as hyperbolic it has to be larger in size than ε₂ in both, and no such range is 0.05 eV wide. Within that stretch it comes nearest at 4.06 eV, where ε is 4.7 + 17i across c and −2.3 + 8.7i along c.", "The remaining notes are on the crystal's structure and ground state.", "The crystal lies 39 meV per atom above another structure of this formula, one built by analogy with a form of ErZnGa, in space group P6_3mc.", "Another structure of this formula, one from the Materials Project in space group P6_3/mmc, lies 14 meV per atom below the crystal."]}, "run_times": {"this_property": ["r²SCAN single point with independent-particle optics (3 atoms, 1,200 k-points, 43 bands, k·p interpolation between the k-points): 34 s on 4 vCPUs (Intel Xeon)."]}}